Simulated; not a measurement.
{"formula": "Y4N2S3", "space_group": "Pnnm", "property": "point defect", "of": {"defect": "N vacancy"}, "method": {"name": "r²SCAN supercell at one k-point, searched from several starting structures in PBEsol, corrected for its size, and set against HSE06's band edges", "program": "VASP 6.6.1, with our DFT code for the band edges and the permittivity, and pydefect 0.10.1 for the correction", "known_error": "Seven anion vacancies' levels were 0.6 eV from measured ones on average; formation energies were 0.5 eV off for Schottky and Frenkel pairs, nearly all in halides, and a like calculation of neutral oxygen vacancies was 0.8 eV off."}, "notes": ["Charges from +3 to +1 were calculated, in a supercell of 72 atoms whose images lie 10.1 Å apart. There, at one mean-value k-point, away from Γ, VASP relaxed six defect structures with PBEsol, and then, with r²SCAN, the best at each charge that the defect held. A relaxation stops, often at its first step in the second functional, once it is predicted to gain under 4 meV more in the first or 8 meV in the second, and that gain is counted. One that runs out of steps may have up to 50 meV left. The size correction (after Kumagai and Oba) uses a static permittivity of 14.9 to 16.5 by axis.", "Each charge's spin was chosen at a k-point that splits degenerate levels, and in PBEsol unless another came close there, so a higher one may be the true one.", "The remaining notes are on the crystal's structure and ground state.", "The gap in r²SCAN is typically 20 to 30% too narrow, by our tests."], "caution": "Some of these results are doubtful; see the notes after them.", "values": {"host_band_gap_eV": 2.13, "stable_charges": [3, 2, 1, 0], "further_charges_may_be_stable": true, "transition_levels": [{"charges": "+3/+2", "above_valence_band_eV": 1.25, "below_conduction_band_eV": 0.88}, {"charges": "+2/+1", "above_valence_band_eV": 2.04, "below_conduction_band_eV": 0.09}, {"charges": "+1/0", "above_valence_band_eV": null, "below_conduction_band_eV": null}], "formation_energy_with_fermi_level_at_valence_band_top_eV": {"+3": -3.99, "+2": -2.74, "+1": -0.7, "0": null}, "formation_energy_with_fermi_level_in_mid_gap_eV": -0.8, "growth_for_these_energies": {"favours_the_defect": "most", "chemical_potentials_from_elements_at_0_K_eV": {"N": -2.1}, "in_equilibrium_with": ["the phases into which the crystal would decompose, in its place", "solid YN from the Materials Project", "solid Y₃NS₃ (structure by analogy)", "solid Y₅S₆ from Alexandria"]}, "opposite_growth": {"chemical_potentials_from_elements_at_0_K_eV": {"N": -1.03}, "in_equilibrium_with": ["the phases into which the crystal would decompose, in its place", "N₂ gas at 1000 K and 1 bar"], "adds_to_formation_energy_eV": 1.07}, "unpaired_electrons": {"+3": 0, "+2": 1, "+1": 2}, "capture_of_a_carrier": {"charge_before": 2, "captures": "hole", "zero_phonon_line_eV": 1.25, "relaxation_energy_eV": 0.7, "mean_phonon_energy_meV": 33, "huang_rhys_factor": 21.2, "classical_barrier_to_nonradiative_capture_eV": 0.11, "emission_peak_if_radiative_eV": 0.55, "emission_width_at_300_K_eV": 0.48}}, "structure": {"cell": {"a": 6.567, "b": 14.654, "c": 3.807}, "sites": [["Y", "4g", 0.213, 0.4366, 0], ["Y", "4g", 0.2849, 0.1552, 0], ["N", "4g", 0.1231, 0.5835, 0], ["S", "2a", 0, 0, 0], ["S", "4g", 0.2974, 0.7972, 0]], "relaxed_in": "r²SCAN", "starting_structure": "a calculated one from the Materials Project"}, "ground_state": {"method": "r²SCAN", "program": "our DFT code", "energy_above_hull_meV_per_atom": 42, "magnetic_order": "none"}, "notes_on_the_results": {"notes": ["Aligned by the mean electrostatic potential, HSE06's valence-band top lies 0.49 eV below r²SCAN's, and its conduction-band bottom 0.13 eV above r²SCAN's, whose gap is 1.51 eV with the supercell's settings. Unless it is said below, a deep level stays put while those edges move, so its depth changes by that edge's shift.", "The level (+1/0) isn't given: a further electron may well be held like the one before it, but this method can't show how deeply. It isn't known whether the defect can turn negative. At a charge of +1 the electron has a wide orbital made of the band's own states, so that electron's energy is counted from the conduction-band bottom, and moves with it from r²SCAN to HSE06.", "At a charge of +3, its 4 nearest Y (at first 2.23 to 2.26 Å away) move about 0.35 Å outwards. At a charge of +2, with one unpaired electron and 78% of the atoms' spin on four Y, its 4 nearest Y (at first 2.23 to 2.26 Å away) move about 0.25 Å outwards. At a charge of +1, with two unpaired electrons and 47% of the atoms' spin on four Y, its 4 nearest Y (at first 2.23 to 2.26 Å away) move about 0.2 Å outwards.", "These energies put the crystal 20 meV per atom above its competing phases of other formulas, which is within the functional's error, so it is taken as level with them, which narrows the chemical potentials' range or fixes them.", "At a charge of +2 the defect can capture a hole from the valence-band top, which frees 1.25 eV. The atoms then move, by 3.1 amu^½ Å in mass-weighted distance, and give 0.70 eV to phonons, so the emission peaks at 0.55 eV. Of that relaxation, 0.17 eV is the correction for the cell's size, mostly for the ions' polarisation beyond it. The motion and its forces are only those within the cell. By the forces that set off that motion, the phonons' mean energy is 33 meV, and so the Huang–Rhys factor is 21. That makes the band 0.36 eV wide at half its height in the cold, and 0.48 eV at 300 K. The two states' parabolas cross 0.11 eV up, which is the classical barrier to capture without light. Any error in HSE06's gap passes into these energies. Stiff modes rule the phonons' mean energy, so the Huang–Rhys factor is a lower bound. In our tests in GaN, this method's emission peaks were 0.15 to 0.9 eV too low.", "These numbers aren't settled, and are only for information. With the Fermi level at the valence-band top, the formation energy came out at 1.38 eV or less at a charge of 0. A bound isn't a run's energy, but that of the next charge with a weakly bound carrier added.", "N₂ is taken as no richer than at 1000 K and 1 bar, and all else is at 0 K. With the Fermi level less than 1.37 eV above the valence-band top its energy is below zero, so it would form until it had pushed the Fermi level back.", "The remaining notes are on the crystal's structure and ground state.", "The crystal lies 42 meV per atom above another structure of this formula, one from the Materials Project in space group C2/m."]}, "run_times": {"this_property": ["Our DFT code, r²SCAN single point (18 atoms, 24 k-points): 20 s on 4 vCPUs (Intel Xeon).", "Our DFT code, HSE06 single point with band energies (18 atoms, 40 k-points, bands at 3 k-points): 3.3 min on 16 vCPUs (Intel Xeon).", "Our DFT code, r²SCAN single point with band energies (18 atoms, 64 k-points, bands at 4 k-points): 29 s on 4 vCPUs (Intel Xeon).", "Our DFT code, r²SCAN DFPT Γ-point phonons, permittivity and Born charges with their ground state (18 atoms, 40 k-points, further k-points of its own for the field's response): 53 s on 16 vCPUs (Intel Xeon).", "pydefect, finite-size charge corrections, 11 runs: 2 to 4 s each on 4 vCPUs (AMD EPYC), summing to 34 s.", "Its runs, timed or not, include those on the perfect crystal, and any on an element, but not those behind its hull of competing phases."]}}